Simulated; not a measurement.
{"formula": "Zr3NiPt2Al3", "space_group": "P-62m", "property": "relaxed structure and formation energy", "method": {"name": "r²SCAN", "program": "dft", "known_error": "On alloys and other crystals with few anions or none in our tests, it missed measured formation enthalpies by 0.05 eV per atom and volumes by 1.5% on average. Its competing phases and elements may have used any of our builds. Put on one zero, their energies agreed within 0.13 meV per atom in nine of ten, but about one magnetic run in fifty ended in another state."}, "notes": ["A learned potential took the relaxation's first steps, and DFT finished it. No distortion of lower symmetry was looked for, except any that an order of spins or orbitals brings, so the crystal may be unstable against one.", "The values with spin–orbit coupling rest on a further run, with no atom moved. All the others leave it out.", "The hull is built from a list of measured and predicted phases of these elements, in the same method. Most of those were relaxed by a learned potential and then loosely by DFT, which in a few left the potential's cell as it was.", "In our tests the cohesive energies of 22 transition metals missed by 0.4 eV per atom on average, and a compound carries its elements' errors in proportion.", "The states at the Fermi level are averaged over about 0.1 eV.", "The formation energy is relative to ω-Zr (lower in r²SCAN than its usual form), ferromagnetic fcc Ni, fcc Pt and fcc Al.", "Our list of phases has no other structure of this formula, so none was compared."], "values": {"formation_energy_eV_per_atom": -0.985, "energy_above_hull_meV_per_atom": 0, "cohesive_energy_eV_per_atom": 5.86, "band_gap_eV": 0.0, "states_at_fermi_level_per_eV_per_atom": 0.24, "unenhanced_sommerfeld_coefficient_mJ_per_K2_per_mol_of_atoms": 0.55, "density_g_per_cm3": 8.65, "volume_Å3_per_atom": 17.13, "magnetic_order": "none", "formation_energy_with_spin_orbit_eV_per_atom": -0.987, "band_gap_with_spin_orbit_eV": 0.0, "states_at_fermi_level_with_spin_orbit_per_eV_per_atom": 0.25, "dimensions_of_bonding": 3, "is_polar": false, "nearest_neighbours_Å": {"Ni–Al": 2.47, "Pt–Al": 2.73, "Zr–Pt": 2.8}, "neighbours": {"Zr": "4 Pt at 2.80 Å, 1 Ni at 2.82 Å, 6 Al (4 at 3.04 and 2 at 3.09 Å) and 2 Zr at 3.57 Å", "Ni": "6 Al at 2.47 Å and 3 Zr at 2.82 Å", "Pt": "3 Al at 2.73 Å and 6 Zr at 2.80 Å", "Al": "2 Ni at 2.47 Å (92° apart), 2 Pt at 2.73 Å, 2 Al at 2.97 Å and 6 Zr (4 at 3.04 and 2 at 3.09 Å)"}, "shortest_distances_of_other_pairs_Å": {"Ni–Ni": 3.57, "Pt–Pt": 3.57}, "lowest_mixture_of_other_formulas": [{"formula": "ZrPtAl", "space_group": "P-62c", "share_of_atoms": 0.667, "formation_energy_eV_per_atom": -1.139, "structure_is_from": "the Materials Project"}, {"formula": "ZrNiAl", "space_group": "P-62m", "share_of_atoms": 0.333, "formation_energy_eV_per_atom": -0.677, "structure_is_from": "the Materials Project"}], "energy_above_that_mixture_meV_per_atom": 0}, "structure": {"cell": {"a": 7.059, "c": 3.573}, "sites": [["Zr", "3f", 0.3995, 0, 0], ["Ni", "1a", 0, 0, 0], ["Pt", "2d", "1/3", "2/3", 0.5], ["Al", "3g", 0.7574, 0, 0.5]], "relaxed_in": "r²SCAN", "before_relaxation": {"source": "a calculated one from the Open Quantum Materials Database", "space_group": "P-62m", "cell": {"a": 7.12, "c": 3.573}, "sites": [["Zr", "3f", 0.3961, 0, 0], ["Ni", "1a", 0, 0, 0], ["Pt", "2d", "1/3", "2/3", 0.5], ["Al", "3g", 0.7535, 0, 0.5]]}}, "notes_on_the_results": {"notes": ["The relaxed crystal is itself among the listed phases, one from OQMD.", "No lower state came from starting with parallel spins."]}, "run_times": {"relaxation_and_ground_state": ["The learned potential PET-OMat, first guess at the structure, which DFT may not use (9 atoms): 9 s on 4 vCPUs (AMD EPYC).", "r²SCAN single point, 5 runs (9 atoms): from 8 s (250 k-points, light settings) to 17 s (250 k-points, spin-polarised, light settings) on 4 vCPUs (AMD EPYC), summing to 69 s.", "r²SCAN relaxation (9 atoms, 297 k-points, 5 steps): 23 s on 4 vCPUs (AMD EPYC).", "r²SCAN relaxation (9 atoms, 686 k-points, 5 steps): 15 s on 16 vCPUs (AMD EPYC).", "r²SCAN single point with band energies (9 atoms, 396 k-points, bands at 148 k-points): 9 s on 16 vCPUs (AMD EPYC).", "r²SCAN single point with density of states (9 atoms, 128 k-points, 1,024-point k-mesh for the density of states): 14 s on 4 vCPUs (AMD EPYC).", "r²SCAN+SOC single point with density of states (9 atoms, 128 k-points, 1,024-point k-mesh for the density of states): 16 s on 16 vCPUs (AMD EPYC).", "Together these used 18 vCPU-minutes."]}}